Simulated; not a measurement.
{"title": "On bare rutile TiO₂(110), one Ti atom takes 2 hfac", "sort": "removal by an acid", "process": "A model of a step in thermal atomic layer etching. Materials and reagents are varied systematically, so this pair needn't be a known or workable etch.", "surface": "bare rutile TiO₂(110). The reacting atom is one of the top Ti atoms, chosen for its low coordination. It starts with 5 O as neighbours.", "notation": "Each energy is that of its equation's right side less the left, so it's negative where energy is released. What isn't in square brackets is a gas. hfac is hexafluoroacetylacetonate.", "series": [{"series": "On oxides, a metal atom takes 2 hfac", "what_changes": "the surface", "here": "bare rutile TiO₂(110)"}, {"series": "On the (110) face of a rutile dioxide, a metal atom takes 2 hfac", "what_changes": "the compound", "here": "TiO₂"}, {"series": "On bare rutile TiO₂(110), one Ti atom takes 2 of an anionic ligand", "what_changes": "the ligand", "here": "hfac"}, {"series": "On bare rutile TiO₂(110), one Ti atom takes one hfac after another", "what_changes": "their number", "here": 2}], "method": {"slab": "The slab was cut from the bulk crystal, with 3 trilayers, of which the lowest is held. Its back has split water, which stands in for the crystal below. For this record DFT relaxed all but the 54 held atoms of the slab's 126 (Ti₃₆H₁₂O₇₈), in a periodic cell of 10.97 by 10.97 Å at 72° (1.15 nm²) that is 30 Å high.", "dft": "Plane-wave PAW DFT in our DFT code, with a cutoff of 570 eV (around which the plane waves fade out), the Γ point alone, Gaussian smearing of 0.02 eV and a dipole correction. Each gas is one molecule in a box, at the same cutoff. Structures were converged on r²SCAN+rVV10's own forces, to 0.03 eV/Å unless a doubt says otherwise, by our optimiser, in which a learned potential only chooses the next point. Each energy is then a single point with a search for lower electronic states, magnetic ones included. The values in HSE06-D3(BJ), rev-vdW-DF2, RPBE and ωB97M-V are such single points on r²SCAN+rVV10's structures, and not those methods' own minima or saddles. RPBE has no dispersion term, so can put a state that dispersion binds, as it does a large adsorbed molecule, far too high.", "search": "Each changed surface was searched with the potential PET-MAD-S 1.6, learned from r²SCAN without spin, with D3(BJ) added, in 432 to 528 relaxations from random starts, short hot dynamics, ligands placed anew, hops of anions and hops of protons. Only forms in which every ligand is whole and bonded to the reacting atom, and no other metal atom has moved by over 1.6 Å, were counted. Those counts include a deeper search, from new starts and with more moves of anions, for the surface with 1 hfac on its Ti atom and 1 H on its O atoms and the surface with 2 hfac on its Ti atom and 2 H on its O atoms. Molecules' shapes and spins were searched with the learned potential OrbMol-v2. DFT relaxed the lowest one or few of each, and its own lowest is given. A lower form may exist."}, "known_errors": ["This sort missed our check against whether acetylacetone etches oxide powders continuously, a little or not at all, which tests only an order. Over 9 cases, the energy of an atom's whole removal from one flat face in r²SCAN+rVV10 put 7 of 20 like pairs (35%) in the measured order, where the mark was 75% and chance gives 50%. So these energies alone don't tell which oxides an acid etches. No other acid was tested. Split afterwards, 4 of 6 pairs of one valence were right, but only 3 of the other 14. The likely reason is that these energies lack the entropy of the gas that is used up, and so favour a metal that takes more ligands.", "A search with twice the effort and another seed led DFT to a form of one of the changed surfaces over 0.1 eV lower in 11 of 46 repeated cases (by up to 1.33 eV). Those repeats were made without any deeper search. On halides, slabs with 1.5 to 2.1 times the atoms changed 12 cases' energies by 0.076 eV on average (2.1% of their mean size), and by at most 0.22. VASP, on the same structures and where it found the same total moments, changed 26 cases' energies by 0.035 eV on average (1.3% of their mean size), and by at most 0.18. A finer k-mesh changed 24 cases' energies by 0.007 eV on average (0.2% of their mean size), and by at most 0.08.", "With two or more ligands on the atom, one search alone can miss a far lower form. ", "Molecules and crystals passed our check of the changes between like cases, against measured or tabulated enthalpies, which include the vibrations that these energies lack. r²SCAN+rVV10's mean errors, with their shares of the enthalpies' mean size, were 0.17 eV (5%) for 19 sublimations of halides, 0.10 eV (9%) for 13 gaseous dimers and adducts, 0.31 eV (33%) for 9 gas reactions that each exchange two to four F for Cl (half of it from InF₃ alone) and 0.33 eV (35%) for 4 reactions that form gaseous acetylacetonates. In the first two groups its values mostly lie above the enthalpies. On r²SCAN+rVV10's structures the four shares were 4, 8, 50 and 52% in HSE06-D3(BJ); 11, 10, 39 and 46% in rev-vdW-DF2; 43, 42, 41 and 53% in RPBE; 4, 5, 35 and 24% in ωB97M-V.", "Energies are electronic ones, extrapolated to no smearing, with no zero-point, thermal or entropy terms and no spin–orbit coupling. They hold for this slab and coverage, and the slab's size wasn't varied for this case.", "These are differences between minima. No barrier was calculated, nor any decomposition of the ligands, and each gas is the one written molecule, though some would condense or form larger ones."], "doubts": ["Some of these results are doubtful; see the notes after them."], "values": [{"quantity": "energy to take up the last ligand from its acid", "definition": "[the surface with 1 hfac on its Ti atom and 1 H on its O atoms] + Hhfac → [the surface with 2 hfac on its Ti atom and 2 H on its O atoms]", "eV": {"r²SCAN+rVV10": -0.8, "HSE06-D3(BJ)": -0.51, "rev-vdW-DF2": -0.5, "RPBE": 1.12, "ωB97M-V": -0.81}, "agreement": "The 4 methods with dispersion agree on the sign, and span 0.31 eV, or 39% of r²SCAN+rVV10's value. RPBE, without dispersion, has the opposite sign to r²SCAN+rVV10."}], "notes": ["In the search for the surface with 2 hfac on its Ti atom and 2 H on its O atoms, the learned potential met a form 0.77 eV below its own lowest, in which a ligand was no longer bonded to the reacting atom, and which DFT didn't calculate. That form was passed over, so the state may be metastable."], "states": {"about": "All of these are r²SCAN+rVV10's, unless a key names another method. An atom's number is its place in the cell, and a bonded neighbour is any atom within about 1.3 times the sum of the covalent radii. A slab's gap and edges are those of the whole thin slab at its k-points, surface states and underside included, so they aren't the material's own. The dipole is the whole cell's, and is positive where its positive end is on top. Numbers differ from state to state. Positions are those of the reacting atom, its ligands and their bonded neighbours, or of the atoms around a vacancy, with the vacuum along +z.", "each": [{"state": "the starting surface", "formula": "Ti₃₆H₁₂O₇₈", "bonded_neighbours_Å": {"Ti98": "O86 1.79, O110 1.94, O109 1.94, O119 1.94, O118 1.94"}, "bonds_that_tie_it_to_the_surface_Å": {"Ti98": [1.79, 1.94, 1.94, 1.94, 1.94]}, "bader_charges_e": {"Ti98": 2.33}, "gap_eV": {"r²SCAN+rVV10": 2.27, "HSE06-D3(BJ)": 3.43}, "band_edges_from_the_vacuum_eV": {"r²SCAN+rVV10": {"highest_filled": -7.53, "lowest_empty": -5.26}, "HSE06-D3(BJ)": {"highest_filled": -8.27, "lowest_empty": -4.84}}, "dipole_e_Å": -0.52, "positions_Å": "O86 2.40 1.74 12.84; Ti98 2.40 1.73 14.64; O109 0.49 1.84 14.97; O110 2.87 3.58 14.97; O118 1.93 -0.13 14.95; O119 4.31 1.62 14.95"}, {"state": "the surface with 1 hfac on its Ti atom and 1 H on its O atoms", "formula": "Ti₃₆C₅H₁₄O₈₀F₆", "other_starts_relaxed_by_dft_lie_higher_by_eV": [0.01, 0.42], "bonded_neighbours_Å": {"Ti98": "O86 1.93, O109 1.93, O118 1.93, O110 1.96, O119 1.97, O127 2.04", "H141": "O122 0.96"}, "bonds_that_tie_it_to_the_surface_Å": {"Ti98": [1.93, 1.93, 1.93, 1.96, 1.97]}, "ligands'_bonds_to_metal_atoms_Å": ["hfac: O127–Ti98 2.04, O139–Ti97 2.01"], "rise_from_its_starting_place_Å": 0.15, "bader_charges_e": {"Ti98": 2.38, "O127": -1.23, "O139": -1.22, "sum over the ligands": -0.69}, "gap_eV": {"r²SCAN+rVV10": 2.25, "HSE06-D3(BJ)": 3.32}, "dipole_e_Å": -0.37}, {"state": "the surface with 2 hfac on its Ti atom and 2 H on its O atoms", "formula": "Ti₃₆C₁₀H₁₆O₈₂F₁₂", "other_starts_relaxed_by_dft_lie_higher_by_eV": [0.0, 0.21], "bonded_neighbours_Å": {"Ti98": "O118 1.93, O110 1.93, O119 2.00, O109 2.01, O155 2.05, O127 2.06", "H141": "O124 0.97", "H142": "O123 0.97"}, "bonds_that_tie_it_to_the_surface_Å": {"Ti98": [1.93, 1.93, 2.0, 2.01]}, "ligands'_bonds_to_metal_atoms_Å": ["hfac: O127–Ti98 2.06, O139–Ti99 2.10", "hfac: O143–Ti97 2.10, O155–Ti98 2.05"], "rise_from_its_starting_place_Å": 0.91, "bader_charges_e": {"Ti98": 2.38, "O127": -1.19, "O139": -1.25, "O143": -1.25, "O155": -1.19, "sum over the ligands": -1.43}, "gap_eV": {"r²SCAN+rVV10": 2.15, "HSE06-D3(BJ)": 3.07}, "band_edges_from_the_vacuum_eV": {"r²SCAN+rVV10": {"highest_filled": -7.02, "lowest_empty": -4.87}, "HSE06-D3(BJ)": {"highest_filled": -7.53, "lowest_empty": -4.46}}, "dipole_e_Å": -0.25, "positions_Å": "Ti97 0.06 0.06 14.75; Ti98 2.40 1.73 15.55; Ti99 4.73 3.41 14.75; O109 0.51 1.87 14.90; O110 2.78 3.54 15.01; O118 2.01 -0.08 15.01; O119 4.29 1.59 14.90; O123 2.91 6.06 16.09; O124 1.89 -2.59 16.09; O127 3.43 1.18 17.25; C128 4.28 1.14 18.15; C129 4.27 -0.13 19.02; F130 3.23 -0.91 18.74; F131 5.40 -0.83 18.86; F132 4.20 0.21 20.33; C133 5.24 2.11 18.50; C134 5.37 3.31 17.81; C135 6.37 4.36 18.32; F136 7.24 3.88 19.21; F137 5.70 5.37 18.89; F138 7.08 4.89 17.29; O139 4.69 3.69 16.82; H140 5.89 1.91 19.33; H141 1.41 -2.02 16.70; H142 3.39 5.49 16.70; O143 0.09 -0.22 16.83; C144 -0.59 0.18 17.81; C145 -1.62 -0.84 18.32; F146 -2.29 -1.41 17.29; F147 -0.98 -1.83 18.96; F148 -2.52 -0.32 19.15; C149 -0.43 1.37 18.50; C150 0.55 2.32 18.16; C151 0.60 3.59 19.05; F152 0.73 3.23 20.34; F153 -0.53 4.29 18.93; F154 1.63 4.36 18.74; O155 1.39 2.28 17.25; H156 -1.08 1.59 19.34"}, {"state": "Hhfac", "formula": "C₅H₂O₂F₆", "bonded_neighbours_Å": {"H1": "O14 1.01"}, "bader_charges_e": {"H1": 0.65, "O14": -1.16}}]}, "notes_on_the_results": {"doubts": ["Binding on this face swings with the number of layers. On the bare slab, split water is bound about 0.1 eV (8%) more strongly than the mean for six and seven layers, and NH₃ within 2% of it. The slab's highest filled level lies in its lower half, about 0.3 eV inside the upper half's gap."]}, "run_times": ["r²SCAN+rVV10 relaxation in our DFT code, with the learned potential PET-MAD choosing the steps, 7 runs (126 to 156 atoms): 57 to 169 s each on 16 vCPUs (AMD EPYC, Intel Xeon).", "r²SCAN+rVV10 single point in our DFT code, with a search for lower electronic states, 7 runs (126 to 156 atoms): 87 to 437 s each on 16 vCPUs (AMD EPYC, Intel Xeon).", "search for low forms with the learned potential PET-MAD and D3(BJ), 6 runs (129 to 156 atoms): 2,153 to 6,318 s each on 16 vCPUs (AMD EPYC, Intel Xeon).", "search for low forms with the learned potential PET-MAD and D3(BJ) (126 atoms): 2,694 s on 32 vCPUs (AMD EPYC).", "rev-vdW-DF2 single point in our DFT code, with a search for lower electronic states, 3 runs (126 to 156 atoms): 41 to 150 s each on 16 vCPUs (AMD EPYC, Intel Xeon).", "RPBE single point in our DFT code, with a search for lower electronic states, 3 runs (126 to 156 atoms): 26 to 58 s each on 16 vCPUs (AMD EPYC, Intel Xeon).", "HSE06-D3(BJ) single point in our DFT code, with a search for lower electronic states (126 atoms): 19 s on one H200.", "ωB97M-V single point in our DFT code, with a search for lower electronic states (126 atoms): 35 s on one H100.", "HSE06-D3(BJ) single point in our DFT code, with a search for lower electronic states, 2 runs (141 to 156 atoms): 628 to 893 s each on 16 vCPUs (Intel Xeon).", "ωB97M-V single point in our DFT code, with a search for lower electronic states, 2 runs (141 to 156 atoms): 1,467 to 1,995 s each on 16 vCPUs (AMD EPYC, Intel Xeon).", "search for a molecule's low forms with the learned potential OrbMol-v2 (15 atoms): 82 s on 8 vCPUs (AMD EPYC).", "r²SCAN+rVV10 relaxation of a molecule in our DFT code, with the learned potential OrbMol-v2 choosing the steps (15 atoms): 27 s on 16 vCPUs (AMD EPYC).", "r²SCAN+rVV10 single point of a molecule in our DFT code, with a search for lower electronic states (15 atoms): 29 s on 16 vCPUs (AMD EPYC).", "rev-vdW-DF2 single point of a molecule in our DFT code, with a search for lower electronic states (15 atoms): 20 s on 16 vCPUs (AMD EPYC).", "RPBE single point of a molecule in our DFT code, with a search for lower electronic states (15 atoms): 13 s on 16 vCPUs (AMD EPYC).", "HSE06-D3(BJ) single point of a molecule in our DFT code, with a search for lower electronic states (15 atoms): 19 s on one H200.", "ωB97M-V single point of a molecule in our DFT code, with a search for lower electronic states (15 atoms): 22 s on one H200."]}